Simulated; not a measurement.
{"formula": "Sb8Te9", "space_group": "R-3m", "property": "Seebeck coefficient against doping and temperature", "of": {"carriers": "holes"}, "method": {"name": "Boltzmann equation at a constant relaxation time, on HSE06's bands with spin–orbit coupling, as our own script fitted them to its levels and r²SCAN's", "program": "The DFT code and BoltzTraP2 26.3.1", "known_error": "In our tests on five undoped semimetals at 300 K, it had the wrong sign in two, and missed the measured coefficients by 8 to 79 μV/K, while it gave another, Fe₂VAl, a false gap of about 1 eV. In later tests with the DFT code on ScAs and WSi₂, whose bands overlap by over 1 eV, it had the right signs, and missed their small coefficients by up to 7 μV/K. In our tests on 16 doped crystals with gaps under 1 eV in r²SCAN, it missed 66 measured coefficients by 20 μV/K in the median, and nine in ten by under 70. Our checks add no k-points between the lines that a note describes, so a value can occasionally be off by several times what they show, above all where many bands cross near an edge, as in a supercell."}, "notes": ["Each mass is that of one parabolic band with as many holes and the same conductivity or Seebeck coefficient. Those are of the holes alone, and count the undoped crystal's own among them.", "The values without an axis are for grains of all orientations side by side.", "While one sign of carrier conducts, the coefficient depends on how the relaxation time changes with energy, and not on its length. The second set of values has scattering in proportion to the density of states, which in doped crystals missed measurements by more, nearly always falling short, and sometimes had the wrong sign. Among undoped semimetals it had the measured sign in CoSi, NbP, NbAs, TaAs and ScAs, but on r²SCAN's bands not in Fe₂VAl.", "Doping only moves the Fermi level in the static crystal's bands, which is crude at 10²¹ per cm³. Phonon drag and polarons are left out, and whether the crystal can be so doped or so heated isn't calculated."], "caution": "Some of these results are doubtful; see the notes after them.", "structure": {"cell": {"a": 4.293, "c": 103.94}, "sites": [["Sb", "6c", 0, 0, 0.1179], ["Sb", "6c", 0, 0, 0.174], ["Sb", "6c", 0, 0, 0.3523], ["Sb", "6c", 0, 0, 0.4133], ["Te", "3a", 0, 0, 0], ["Te", "6c", 0, 0, 0.0637], ["Te", "6c", 0, 0, 0.2343], ["Te", "6c", 0, 0, 0.2981], ["Te", "6c", 0, 0, 0.4676]], "relaxed_in": "r²SCAN+rVV10", "starting_structure": "a measured one from the Crystallography Open Database"}, "values": {"net_doping_per_cm3": [1e+18, 1e+19, 1e+20, 1e+21], "seebeck_coefficient_microvolt_per_K": {"300 K": [55, 79, 65, 40], "600 K": [7, 26, 87, 57], "900 K": [null, null, 69, null]}, "seebeck_coefficient_with_scattering_by_density_of_states_microvolt_per_K": {"300 K": [-32, -43, 7, -5], "600 K": [-26, -26, -2, -16], "900 K": [-22, -22, -8, -19]}, "seebeck_coefficient_by_axis_microvolt_per_K": {"a": {"300 K": [46, 74, 71, 34], "600 K": [3, 22, 88, 49], "900 K": [-19, -8, 68, 68]}, "c": {"300 K": [161, 129, -3, 82], "600 K": [null, null, 74, null], "900 K": [null, null, null, null]}}, "conductivity_over_relaxation_time_1e18_per_ohm_m_s": {"300 K": [2.3, 2.7, 6.4, 28], "600 K": [3.8, 3.9, 6.2, 28], "900 K": [5.7, 5.7, 6.8, 27]}, "conductivity_over_relaxation_time_by_axis_1e18_per_ohm_m_s": {"a": {"300 K": [3.2, 3.6, 8.8, 36], "600 K": [5.4, 5.4, 8.6, 36], "900 K": [8.0, 8.0, 9.5, 35]}, "c": {"300 K": [0.57, 0.83, 1.6, 11], "600 K": [0.66, 0.72, 1.3, null], "900 K": [null, null, 1.4, null]}}, "undoped_seebeck_coefficient_microvolt_per_K": {"300 K": 51, "600 K": 5, "900 K": null}, "undoped_seebeck_coefficient_with_scattering_by_density_of_states_microvolt_per_K": {"300 K": -30, "600 K": -26, "900 K": -22}, "undoped_seebeck_coefficient_by_axis_microvolt_per_K": {"a": {"300 K": 41, "600 K": 0, "900 K": -20}, "c": {"300 K": 164, "600 K": null, "900 K": null}}, "undoped_conductivity_over_relaxation_time_1e18_per_ohm_m_s": {"300 K": 2.3, "600 K": 3.8, "900 K": 5.7}, "undoped_conductivity_over_relaxation_time_by_axis_1e18_per_ohm_m_s": {"a": {"300 K": 3.1, "600 K": 5.4, "900 K": 8.0}, "c": {"300 K": 0.54, "600 K": 0.65, "900 K": null}}, "undoped_carriers_of_each_sign_per_cm3": {"300 K": 8.6e+18, "600 K": 2.3e+19, "900 K": 4.5e+19}, "fermi_level_below_the_valence_band_top_eV": {"300 K": [-0.01, 0.01, 0.08, 0.48], "600 K": [-0.03, -0.02, 0.07, 0.46], "900 K": [-0.04, -0.04, 0.05, 0.44]}, "conductivity_mass_in_electron_masses": {"300 K": [0.24, 0.26, 0.46, 1.0], "600 K": [0.42, 0.43, 0.54, 1.0], "900 K": [0.55, 0.55, 0.61, 1.0]}, "seebeck_mass_in_electron_masses": {"300 K": [0.53, 0.54, 0.55, 1.4], "600 K": [0.55, 0.55, 0.53, 0.97], "900 K": [null, null, 0.52, null]}, "highest_power_factor_over_relaxation_time_1e10_W_per_m_K2_s": {"300 K": 4.5, "600 K": 9.0, "900 K": null}, "doping_at_that_power_factor_per_cm3": {"300 K": 1e+21, "600 K": 1e+21, "900 K": null}, "seebeck_coefficient_at_that_power_factor_microvolt_per_K": {"300 K": 40, "600 K": 57, "900 K": null}, "overlap_of_these_bands_eV": 0.07}, "ground_state": {"method": "r²SCAN+rVV10", "program": "dft", "energy_above_hull_meV_per_atom": null, "magnetic_order": "none"}, "notes_on_the_results": {"notes": ["The bands are r²SCAN's, corrected by a fit to HSE06's own levels at 46 k-points. Near the edges the fit misses a point that is left out of it by about 8 meV, on average.", "The bands have an overlap of 0.07 eV, against an overlap of 0.09 eV in r²SCAN with spin–orbit coupling. A narrow gap or an overlap can change much with the method, and these results with it. HSE06 was made self-consistent on a thin k-mesh, which can widen a narrow gap by about 0.05 eV.", "The sums count the calculated bands' states within 1.2 eV of the band edges, with BoltzTraP2's limit on the Fermi function's argument (fd._FD_XMAX) set to 60. For the second set, our script finds the mean squared velocity at each energy in bins of 0.005 meV, on up to eight randomly shifted k-meshes.", "BoltzTraP2 interpolated the bands from 1,090 k-points that symmetry leaves distinct, and misses further points near the edges by about 3 meV. The crystal's lattice planes lie up to 34.6 Å apart, so each k-point near a band edge was put on a line of 16 across the zone, at right angles to those planes. As a check, the sums were repeated with lines of half as many, and with a Fourier series that is smoother from one line to the next, and on a coarser mesh of the interpolated bands, each time with other random shifts. That changes the given tables of Seebeck coefficients and conductivities by 5% or less, with a coefficient's size taken as at least 86 μV/K and at most 500. Any that it changes by over 5%, or doesn't give, is null, as is an axis's coefficient wherever its conductivity is. So is any mass or power factor that rests on one, or itself changes by over 10%, or whose best doping isn't settled.", "If the real crystal has a gap, even HSE06 may leave it too narrow or closed, since the structure was relaxed without one, which can move the bonds that set it.", "The undoped crystal's own electrons and holes change the coefficient by 10 μV/K or more up to 10¹⁹ per cm³ at 300 K, up to 10²⁰ at 600 K and up to 10²⁰ at 900 K, and the second set's often at heavier doping and lower temperature too. Those values, of which some even have their sign reversed, hang on the overlap, and on giving electrons and holes the same relaxation time.", "The undoped values hang on the overlap, and the coefficient above all on the assumption that electrons and holes have the same relaxation time. At 300 and 600 K the two sets disagree even in its sign, so the bands alone don't settle it.", "The highest power factor is sought among the dopings of 10¹⁷ to 10²¹ per cm³ that give the coefficient the carriers' own sign, and leave the Fermi level within 0.5 eV of the overlap. At 300 and 600 K it is still rising at one of those limits. At 300 and 600 K its coefficient is under 100 μV/K in size, so the carriers' own conduction of heat would leave a poor thermoelectric.", "The remaining notes are on the crystal's structure and ground state.", "The ground state's bands, in r²SCAN+rVV10, touch or overlap only slightly, and that functional can close a real gap.", "Spin–orbit coupling takes the ground state's density of states at the Fermi level from 0.01 to 0.03 per eV per atom."]}, "run_times": {"this_property": ["r²SCAN single point, 2 runs (17 atoms): 14 s (49 k-points) and 14 s (100 k-points) on 4 vCPUs (AMD EPYC).", "r²SCAN single point with band energies, 3 runs (17 atoms, 49 k-points): from 7 s (bands at 19 k-points) to 32 s (bands at 152 k-points) on 16 vCPUs (AMD EPYC), summing to 53 s.", "r²SCAN single point with band energies (17 atoms, 49 k-points, bands at 4 k-points): 9 s on 4 vCPUs (AMD EPYC).", "r²SCAN+SOC single point with band energies, 24 runs (17 atoms, 49 k-points): from 18 s (bands at 4 k-points) to 5.5 min (bands at 57 k-points) on 16 vCPUs, summing to 43 min.", "Gaussian-process model of a hybrid's correction to the bands, 4 runs: 1 to 2 s each on 4 vCPUs, summing to 7 s.", "HSE06+SOC single point with band energies, 7 runs (17 atoms, 16 k-points, bands at 6 k-points, light settings): 11 to 15 min each on 16 vCPUs (AMD EPYC), summing to 96 min.", "BoltzTraP2, band interpolation and Boltzmann transport, 4 runs (17 atoms, 17 bands): from 22 s (550 irreducible k-points) to 3.4 min (1,090 irreducible k-points) on 4 vCPUs (AMD EPYC), summing to 9.3 min.", "Together these used 38 vCPU-hours."]}}